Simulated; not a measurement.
{"material": "PbSnO₃/SrZr₀.₇₅Hf₀.₂₅O₃ on SrHf₀.₇₅Ti₀.₂₅O₃(001)", "family": "junctions of perovskite oxides", "design": {"substrate": "SrHf0.75Ti0.25O3", "face": "001", "first": "PbSnO3", "second": "SrZr0.75Hf0.25O3"}, "junction": "PbSnO₃/SrZr₀.₇₅Hf₀.₂₅O₃ on SrHf₀.₇₅Ti₀.₂₅O₃(001)", "structure": "perovskite", "substrate": "SrHf₀.₇₅Ti₀.₂₅O₃", "face": "(001)", "method": {"program": "dft", "version": "0.2.0 for most permittivities and relaxations of superlattices", "settings": "PAW at 520 eV. Each layer is relaxed in r²SCAN as a strained bulk crystal. Its band edges are those of a dielectric-dependent hybrid, which is PBE0 with its share of exact exchange set once to the inverse of the layer's electronic permittivity in r²SCAN. r²SCAN adds the shifts from a finer k-mesh and from spin–orbit coupling. The potentials at the atoms of an r²SCAN superlattice line up the two layers, whose middles are held while the interfaces relax, and the barriers are the mean of its two interfaces'."}, "check_against_measurements": {"summary": "The barrier for holes was compared with five measured junctions (Schafranek et al., 2011; Treske et al., 2015; Baniecki et al., 2017; Kim et al., 2019; Hoffmann et al., 2026), which are too few for a verdict. Two of the five are photoemission values that their authors think 0.3 and 0.4 eV too small, and two more junctions were left out since laboratories disagree. Its mean error was 0.58 eV in a value, more than the measured values' mean size of 0.34 eV, and 0.43 eV in a change between two junctions, which beats predicting no change (0.73 eV) only through one of the five. Two barriers calculated as 1.1 eV were measured as 0.16 and 0.30 eV, and one calculated as −0.54 eV as 0.15 eV. HSE06, which hadn't been chosen beforehand, did better on the same five, with 0.37 eV in a value and 0.16 eV in a change. The barrier for electrons did worse than predicting no change, with a mean error of 1.2 eV on six junctions, whose values were derived from valence offsets and gaps, or from tunnelling fits that their authors call underestimates (Kim et al., 2017 and 2019; Cho et al., 2021). Alloys and the gaps are unchecked.", "properties": {"barrier for holes": {"bar": "missed, with too few cases, an error in a change of 0.43 eV, against a bar of 0.35 and 0.73 for predicting no change, and an error in a value of 0.58 eV, against a bar of 0.17", "least_change_taken_as_resolved": "0.75 eV"}}, "failed": {"barrier for electrons": "an error in a change of 0.83 eV, against a bar of 0.13 and 0.27 for predicting no change"}}, "warnings": "An alloy is one small ordered cell, the interfaces are undoped, and the atoms don't vibrate. Whether a layer could be grown, or would relax its strain, separate or take another structure, is untested. Each bulk layer keeps a centre of inversion, so a ferroelectric is calculated unpolarised. The superlattice's free planes can polarise. In five junctions with a titanate, barring their moves in the plane changed the r²SCAN line-up by up to 0.05 eV. Relaxed in the DFT code's r²SCAN, eleven alloys' lattice constants lay from 0.1% below to 0.8% above the interpolated ones, so an alloy's strains can be out by that much. Two B cations in equal amounts are in rock-salt order, whose gap may be far from a random alloy's. The layers share an AO plane at one interface and a BO₂ plane at the other, and the barriers are the mean of the two. Those planes leave no charge even where the cations' valences differ, so any electron gas is left out.", "definitions": "The barrier for electrons is the second layer's conduction edge less the first's, and that for holes is the first's valence edge less the second's. Of the four methods, the last is the result, and the only one that the check against measurements speaks of. The substrate only sets the lattice in the plane. Strain is positive under tension, against a lattice that in an alloy is interpolated linearly between calculated ones.", "barriers_from_the_first_layer_into_the_second_eV": {"r²SCAN": {"electrons": 1.543, "holes": 0.609}, "HSE06": {"electrons": 1.699, "holes": 0.806}, "dielectric-dependent hybrid": {"electrons": 1.893, "holes": 1.108}, "that hybrid with spin–orbit coupling": {"electrons": 1.911, "holes": 1.072}}, "calculated_alignment": "straddling (type I)", "layers": [{"material": "PbSnO₃", "is_an_ordered_model_of_an_alloy": false, "strains_along_the_cell_vectors_in_the_plane_percent": [-0.75, -0.75], "principal_strains_in_the_plane_percent": [-0.75, -0.75], "strain_along_the_growth_percent": 0.73, "mean_bonds_A": {"Sn–O": 2.063}, "mean_B_O_B_angles_degrees": {"in the plane": 159.0, "across the plane": 161.0}, "electronic_permittivity_r2scan": 5.58, "share_of_exact_exchange": 0.179, "orbitals_of_the_edges_r2scan": {"valence": {"O 2p": 0.787, "Pb 6s": 0.201}, "conduction": {"O 2s": 0.125, "O 2p": 0.259, "Sn 5s": 0.562, "Pb 6s": 0.046, "Pb 6p": 0.008}}, "gap_eV": {"r²SCAN": 2.208, "HSE06": 2.894, "dielectric-dependent hybrid": 3.038, "that hybrid with spin–orbit coupling": 3.019}, "structure_before_relaxing_A": {"symbols": ["O", "O", "O", "O", "O", "O", "O", "O", "O", "O", "O", "O", "Sn", "Sn", "Sn", "Sn", "Pb", "Pb", "Pb", "Pb"], "cell": [[5.716, 0.0, 0.0], [0.0, 5.716, 0.0], [0.0, 0.0, 8.180704]], "positions": [[1.2861, 1.5719, -0.204529], [4.1441, 1.2861, 0.204529], [1.5719, 4.4299, -0.204529], [4.4299, 4.1441, 0.204529], [0.285784, 0.0, 2.045176], [2.572216, 2.858, 2.045176], [1.2861, 1.5719, 4.294881], [4.1441, 1.2861, 3.885823], [1.5719, 4.4299, 4.294881], [4.4299, 4.1441, 3.885823], [-0.285784, 0.0, 6.135528], [3.143784, 2.858, 6.135528], [0.0, 0.0, 0.0], [2.858, 2.858, 0.0], [0.0, 0.0, 4.090352], [2.858, 2.858, 4.090352], [2.858, 0.0, 2.045176], [0.0, 2.858, 2.045176], [2.858, 0.0, 6.135528], [0.0, 2.858, 6.135528]]}, "structure_after_relaxing_A": {"symbols": ["O", "O", "O", "O", "O", "O", "O", "O", "O", "O", "O", "O", "Sn", "Sn", "Sn", "Sn", "Pb", "Pb", "Pb", "Pb"], "cell": [[5.716, 0.0, 0.0], [0.0, 5.716, 0.0], [0.0, 0.0, 8.203784]], "positions": [[1.227139, 1.627497, 7.959623], [4.085139, 1.230503, 0.244161], [1.630861, 4.485497, 7.959623], [4.488861, 4.088503, 0.244161], [0.340654, 0.03959, 2.050946], [2.517346, 2.89759, 2.050946], [1.227139, 1.627497, 4.346053], [4.085139, 1.230503, 3.857731], [1.630861, 4.485497, 4.346053], [4.488861, 4.088503, 3.857731], [5.375346, -0.03959, 6.152838], [3.198654, 2.81841, 6.152838], [0.0, 0.0, 0.0], [2.858, 2.858, 0.0], [0.0, 0.0, 4.101892], [2.858, 2.858, 4.101892], [2.868215, -0.094934, 2.050946], [-0.010215, 2.763066, 2.050946], [2.847785, 0.094934, 6.152838], [0.010215, 2.952934, 6.152838]]}}, {"material": "SrZr₀.₇₅Hf₀.₂₅O₃", "is_an_ordered_model_of_an_alloy": true, "strains_along_the_cell_vectors_in_the_plane_percent": [-1.52, -1.52], "principal_strains_in_the_plane_percent": [-1.52, -1.52], "strain_along_the_growth_percent": 1.04, "mean_bonds_A": {"Zr–O": 2.088, "Hf–O": 2.075}, "mean_B_O_B_angles_degrees": {"in the plane": 154.4, "across the plane": 158.6}, "electronic_permittivity_r2scan": 4.21, "share_of_exact_exchange": 0.237, "orbitals_of_the_edges_r2scan": {"valence": {"O 2p": 0.977, "Sr 5s": 0.009}, "conduction": {"O 2p": 0.027, "Zr 4d": 0.81, "Hf 5d": 0.163}}, "gap_eV": {"r²SCAN": 4.36, "HSE06": 5.399, "dielectric-dependent hybrid": 6.038, "that hybrid with spin–orbit coupling": 6.002}, "structure_before_relaxing_A": {"symbols": ["O", "O", "O", "O", "O", "O", "O", "O", "O", "O", "O", "O", "Zr", "Zr", "Zr", "Hf", "Sr", "Sr", "Sr", "Sr"], "cell": [[5.716, 0.0, 0.0], [0.0, 5.716, 0.0], [0.0, 0.0, 8.283587]], "positions": [[1.2861, 1.5719, -0.207092], [4.1441, 1.2861, 0.207092], [1.5719, 4.4299, -0.207092], [4.4299, 4.1441, 0.207092], [0.285797, 0.0, 2.070897], [2.572203, 2.858, 2.070897], [1.2861, 1.5719, 4.348886], [4.1441, 1.2861, 3.934702], [1.5719, 4.4299, 4.348886], [4.4299, 4.1441, 3.934702], [-0.285797, 0.0, 6.212691], [3.143797, 2.858, 6.212691], [0.0, 0.0, 0.0], [2.858, 2.858, 0.0], [0.0, 0.0, 4.141794], [2.858, 2.858, 4.141794], [2.858, 0.0, 2.070897], [0.0, 2.858, 2.070897], [2.858, 0.0, 6.212691], [0.0, 2.858, 6.212691]]}, "structure_after_relaxing_A": {"symbols": ["O", "O", "O", "O", "O", "O", "O", "O", "O", "O", "O", "O", "Zr", "Zr", "Zr", "Hf", "Sr", "Sr", "Sr", "Sr"], "cell": [[5.716, 0.0, 0.0], [0.0, 5.716, 0.0], [0.001044, -0.001438, 8.293135]], "positions": [[1.170664, 1.687864, 7.998325], [4.027088, 1.169446, 0.292778], [1.689955, 4.545116, 8.000358], [4.54638, 4.026698, 0.29481], [0.383661, 0.092639, 2.074102], [2.479168, 2.947085, 2.083325], [1.195024, 1.673538, 4.44027], [4.041621, 1.192517, 3.854929], [1.675423, 4.522045, 4.438207], [4.522019, 4.041024, 3.852865], [5.333383, -0.094077, 6.219033], [3.237875, 2.767478, 6.20981], [0.0, 0.0, -0.0], [2.858, 2.858, -0.0], [0.000522, -0.000719, 4.146568], [2.858522, 2.857281, 4.146568], [2.885038, -0.164842, 2.080474], [-0.02574, 2.694263, 2.079662], [2.832006, 0.163405, 6.212661], [0.026784, 3.020299, 6.213473]]}}], "superlattice": {"thicknesses_A": {"PbSnO₃": 22.6, "SrZr₀.₇₅Hf₀.₂₅O₃": 27.0}, "atoms_held": [1, 3, 6, 8, 11, 14, 17, 20, 23, 26, 29, 31, 34, 36, 39, 42, 45, 48, 51, 53, 56, 59, 63, 66, 70, 73, 76, 79, 82, 85, 89, 92, 95, 98, 102, 105, 108, 111, 115, 118], "structure_before_relaxing_A": {"symbols": ["O", "O", "O", "O", "O", "O", "O", "O", "O", "O", "O", "O", "O", "O", "O", "O", "O", "O", "O", "O", "O", "O", "O", "O", "O", "O", "O", "O", "O", "O", "O", "O", "O", "Sn", "Sn", "Sn", "Sn", "Sn", "Sn", "Sn", "Sn", "Sn", "Sn", "Sn", "Pb", "Pb", "Pb", "Pb", "Pb", "Pb", "Pb", "Pb", "Pb", "Pb", "Pb", "O", "O", "O", "O", "O", "O", "O", "O", "O", "O", "O", "O", "O", "O", "O", "O", "O", "O", "O", "O", "O", "O", "O", "O", "O", "O", "O", "O", "O", "O", "O", "O", "O", "O", "O", "O", "O", "O", "O", "Zr", "Zr", "Zr", "Zr", "Zr", "Zr", "Zr", "Zr", "Zr", "Zr", "Hf", "Hf", "Hf", "Sr", "Sr", "Sr", "Sr", "Sr", "Sr", "Sr", "Sr", "Sr", "Sr", "Sr", "Sr", "Sr"], "cell": [[5.716, 0.0, 0.0], [0.0, 5.716, 0.0], [0.003393, -0.004674, 49.513095]], "positions": [[1.230532, 1.622824, 49.268934], [1.227139, 1.627497, 7.959623], [1.227139, 1.627497, 16.163407], [4.085139, 1.230503, 8.447945], [4.085139, 1.230503, 16.651729], [1.634254, 4.480824, 49.268934], [1.630861, 4.485497, 7.959623], [1.630861, 4.485497, 16.163407], [4.488861, 4.088503, 8.447945], [4.488861, 4.088503, 16.651729], [0.340654, 0.03959, 2.050946], [0.340654, 0.03959, 10.25473], [0.340654, 0.03959, 18.458514], [2.517346, 2.89759, 2.050946], [2.517346, 2.89759, 10.25473], [2.517346, 2.89759, 18.458514], [1.227139, 1.627497, 4.346053], [1.227139, 1.627497, 12.549837], [1.227139, 1.627497, 20.753621], [4.085139, 1.230503, 3.857731], [4.085139, 1.230503, 12.061515], [4.085139, 1.230503, 20.265299], [1.630861, 4.485497, 4.346053], [1.630861, 4.485497, 12.549837], [1.630861, 4.485497, 20.753621], [4.488861, 4.088503, 3.857731], [4.488861, 4.088503, 12.061515], [4.488861, 4.088503, 20.265299], [5.375346, 5.67641, 6.152838], [5.375346, 5.67641, 14.356622], [3.198654, 2.81841, 6.152838], [3.198654, 2.81841, 14.356622], [3.198654, 2.81841, 22.560406], [-0.0, -0.0, 0.0], [5.716, -0.0, 8.203784], [5.716, -0.0, 16.407568], [2.858, 2.858, 8.203784], [2.858, 2.858, 16.407568], [5.716, -0.0, 4.101892], [5.716, -0.0, 12.305676], [5.716, -0.0, 20.50946], [2.858, 2.858, 4.101892], [2.858, 2.858, 12.305676], [2.858, 2.858, 20.50946], [2.868215, 5.621066, 2.050946], [2.868215, 5.621066, 10.25473], [2.868215, 5.621066, 18.458514], [5.705785, 2.763066, 2.050946], [5.705785, 2.763066, 10.25473], [5.705785, 2.763066, 18.458514], [2.847785, 0.094934, 6.152838], [2.847785, 0.094934, 14.356622], [0.010215, 2.952934, 6.152838], [0.010215, 2.952934, 14.356622], [0.010215, 2.952934, 22.560406], [1.169881, 1.688942, 24.33888], [1.170925, 1.687504, 32.632015], [1.171969, 1.686066, 40.92515], [4.027349, 1.169086, 24.926468], [4.028393, 1.167648, 33.219603], [4.029437, 1.16621, 41.512738], [4.027088, 1.169446, 0.292778], [1.689172, 4.546194, 24.340913], [1.690216, 4.544756, 32.634048], [1.69126, 4.543318, 40.927183], [4.546641, 4.026338, 24.9285], [4.547685, 4.0249, 33.221635], [4.548729, 4.023462, 41.51477], [4.54638, 4.026698, 0.29481], [0.383922, 0.092279, 26.707792], [0.384966, 0.090841, 35.000927], [0.38601, 0.089403, 43.294062], [2.479429, 2.946725, 26.717015], [2.480473, 2.945287, 35.01015], [2.481517, 2.943849, 43.303285], [1.195285, 1.673178, 29.07396], [1.196329, 1.67174, 37.367095], [1.197373, 1.670302, 45.66023], [4.041882, 1.192157, 28.488619], [4.042926, 1.190719, 36.781754], [4.04397, 1.189281, 45.074889], [1.675684, 4.521685, 29.071897], [1.676728, 4.520247, 37.365032], [1.677772, 4.518809, 45.658167], [4.52228, 4.040664, 28.486555], [4.523324, 4.039226, 36.77969], [4.524368, 4.037788, 45.072825], [5.3326, 5.623001, 22.559588], [5.333644, 5.621563, 30.852723], [5.334688, 5.620125, 39.145858], [5.335732, 5.618687, 47.438993], [3.238136, 2.767118, 30.8435], [3.23918, 2.76568, 39.136635], [3.240224, 2.764242, 47.42977], [5.716261, -0.00036, 24.63369], [5.717305, -0.001798, 32.926825], [5.718349, -0.003236, 41.21996], [2.858261, 2.85764, 24.63369], [2.859305, 2.856202, 32.926825], [2.860349, 2.854764, 41.21996], [2.858, 2.858, -0.0], [5.716783, -0.001079, 28.780258], [5.717827, -0.002517, 37.073393], [5.718871, -0.003955, 45.366528], [2.858783, 2.856921, 28.780258], [2.859827, 2.855483, 37.073393], [2.860871, 2.854045, 45.366528], [2.885299, 5.550798, 26.714164], [2.886343, 5.54936, 35.007299], [2.887387, 5.547922, 43.300434], [5.690521, 2.693903, 26.713352], [5.691565, 2.692465, 35.006487], [5.692609, 2.691027, 43.299622], [2.831223, 0.164483, 22.553216], [2.832267, 0.163045, 30.846351], [2.833311, 0.161607, 39.139486], [2.834355, 0.160169, 47.432621], [0.027045, 3.019939, 30.847163], [0.028089, 3.018501, 39.140298], [0.029133, 3.017063, 47.433433]]}, "structure_after_relaxing_A": {"symbols": ["O", "O", "O", "O", "O", "O", "O", "O", "O", "O", "O", "O", "O", "O", "O", "O", "O", "O", "O", "O", "O", "O", "O", "O", "O", "O", "O", "O", "O", "O", "O", "O", "O", "Sn", "Sn", "Sn", "Sn", "Sn", "Sn", "Sn", "Sn", "Sn", "Sn", "Sn", "Pb", "Pb", "Pb", "Pb", "Pb", "Pb", "Pb", "Pb", "Pb", "Pb", "Pb", "O", "O", "O", "O", "O", "O", "O", "O", "O", "O", "O", "O", "O", "O", "O", "O", "O", "O", "O", "O", "O", "O", "O", "O", "O", "O", "O", "O", "O", "O", "O", "O", "O", "O", "O", "O", "O", "O", "O", "Zr", "Zr", "Zr", "Zr", "Zr", "Zr", "Zr", "Zr", "Zr", "Zr", "Hf", "Hf", "Hf", "Sr", "Sr", "Sr", "Sr", "Sr", "Sr", "Sr", "Sr", "Sr", "Sr", "Sr", "Sr", "Sr"], "cell": [[5.716, 0.0, 0.0], [0.0, 5.716, 0.0], [0.003393, -0.004674, 49.513095]], "positions": [[1.236783, 1.586291, 49.192744], [1.227139, 1.627497, 7.959623], [1.23053, 1.623526, 16.154669], [4.085139, 1.230503, 8.447945], [4.091391, 1.235227, 16.652484], [1.607692, 4.468833, 49.190388], [1.630861, 4.485497, 7.959623], [1.624379, 4.478049, 16.156533], [4.488861, 4.088503, 8.447945], [4.491993, 4.085457, 16.653825], [0.354828, 0.029462, 2.046204], [0.340654, 0.03959, 10.25473], [0.341558, 0.047803, 18.458056], [2.545483, 2.854073, 2.072887], [2.517346, 2.89759, 10.25473], [2.511166, 2.850885, 18.456265], [1.22081, 1.631922, 4.356235], [1.227139, 1.627497, 12.549837], [1.252705, 1.59945, 20.804545], [4.080953, 1.22093, 3.851959], [4.085139, 1.230503, 12.061515], [4.069452, 1.213678, 20.274082], [1.643903, 4.499342, 4.347616], [1.630861, 4.485497, 12.549837], [1.639487, 4.491843, 20.767379], [4.508458, 4.073744, 3.851621], [4.488861, 4.088503, 12.061515], [4.483368, 4.088966, 20.240044], [5.375037, 5.674618, 6.151637], [5.375346, 5.67641, 14.356622], [3.200642, 2.824968, 6.152471], [3.198654, 2.81841, 14.356622], [3.185401, 2.794678, 22.543604], [-0.000319, -0.003877, -0.031417], [5.716, 0.0, 8.203784], [5.718669, -0.000403, 16.407241], [2.858, 2.858, 8.203784], [2.855781, 2.860351, 16.407371], [5.721971, 0.000348, 4.097738], [5.716, 0.0, 12.305676], [5.71407, -0.011513, 20.507626], [2.854502, 2.862216, 4.106238], [2.858, 2.858, 12.305676], [2.858197, 2.868183, 20.504403], [2.872201, 5.675198, 2.056005], [2.868215, 5.621066, 10.25473], [2.875834, 5.659245, 18.471691], [5.695203, 2.785054, 2.053567], [5.705785, 2.763066, 10.25473], [5.6965, 2.768465, 18.441119], [2.845988, 0.092975, 6.157244], [2.847785, 0.094934, 14.356622], [0.009677, 2.952757, 6.154993], [0.010215, 2.952934, 14.356622], [0.020019, 2.891897, 22.538172], [1.155978, 1.719057, 24.396938], [1.170925, 1.687504, 32.632015], [1.170247, 1.685955, 40.926706], [4.036076, 1.188513, 24.902121], [4.028393, 1.167648, 33.219603], [4.025485, 1.161938, 41.509299], [4.079957, 1.186188, 0.195764], [1.743482, 4.609344, 24.409397], [1.690216, 4.544756, 32.634048], [1.69186, 4.543903, 40.928482], [4.533291, 4.054972, 24.968287], [4.547685, 4.0249, 33.221635], [4.551618, 4.018821, 41.511725], [4.531441, 4.059883, 0.190365], [0.37228, 0.102269, 26.704992], [0.384966, 0.090841, 35.000927], [0.376695, 0.088435, 43.296245], [2.486958, 2.937905, 26.719014], [2.480473, 2.945287, 35.01015], [2.486301, 2.942535, 43.299208], [1.196299, 1.674617, 29.074008], [1.196329, 1.67174, 37.367095], [1.185727, 1.680164, 45.642462], [4.042381, 1.193657, 28.494817], [4.042926, 1.190719, 36.781754], [4.034015, 1.180471, 45.086053], [1.677887, 4.524588, 29.066785], [1.676728, 4.520247, 37.365032], [1.687747, 4.528124, 45.637382], [4.525623, 4.039673, 28.490943], [4.523324, 4.039226, 36.77969], [4.530195, 4.028744, 45.085526], [5.381474, 5.716132, 22.541702], [5.335041, 5.621743, 30.852547], [5.334688, 5.620125, 39.145858], [5.355299, 5.631493, 47.43775], [3.23762, 2.76915, 30.844373], [3.23918, 2.76568, 39.136635], [3.212626, 2.775057, 47.42375], [5.722321, -0.018269, 24.633911], [5.717305, -0.001798, 32.926825], [5.716531, -0.004088, 41.220498], [2.856461, 2.870298, 24.65013], [2.859305, 2.856202, 32.926825], [2.861085, 2.854145, 41.217101], [2.854718, 2.864231, -0.027951], [5.716087, 9.9e-05, 28.780147], [5.717827, -0.002517, 37.073393], [5.719118, -0.007424, 45.370339], [2.861149, 2.86017, 28.78422], [2.859827, 2.855483, 37.073393], [2.85536, 2.850896, 45.357306], [2.88507, 5.56378, 26.706048], [2.886343, 5.54936, 35.007299], [2.882616, 5.547435, 43.301443], [5.692455, 2.686482, 26.717873], [5.691565, 2.692465, 35.006487], [5.69385, 2.68918, 43.302062], [2.836468, 0.14609, 22.535076], [2.832406, 0.164674, 30.845733], [2.833311, 0.161607, 39.139486], [2.832444, 0.143705, 47.435708], [0.026979, 3.020993, 30.847151], [0.028089, 3.018501, 39.140298], [0.019188, 2.997069, 47.442197]]}}, "run_times": ["r²SCAN relaxation of a strained layer in the DFT code, 4 runs (20 atoms): 41 to 78 s each on 16 vCPUs (Intel Xeon).", "r²SCAN bands and permittivity of a strained layer in the DFT code, 2 runs (20 atoms): 167 to 183 s each on 16 vCPUs (AMD EPYC, Intel Xeon).", "r²SCAN, HSE06, dielectric-dependent hybrid and spin–orbit levels of a strained layer in the DFT code, 2 runs (20 atoms): 177 to 252 s each on 16 vCPUs (Intel Xeon).", "r²SCAN relaxation of the superlattice (120 atoms): 615 s on 16 vCPUs (Intel Xeon)."]}